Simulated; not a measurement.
{"formula": "Hg4Te2SeS", "space_group": "I-42m", "property": "plasma frequency and Fermi velocity", "method": {"name": "r²SCAN+rVV10", "program": "The DFT code and BoltzTraP2 26.3.1", "known_error": "In our tests on 28 metals, its plasma frequencies missed the measured ones by 13% in the median and were mostly too high, most of all in the magnets Fe and FeSn, at 1.7 and 2.6 times the measured."}, "caution": "Some of these results are doubtful; see the notes after them.", "structure": {"cell": {"a": 6.289, "c": 12.491}, "sites": [["Hg", "8i", 0.2425, 0.2425, 0.386], ["Te", "4d", 0, 0.5, 0.25], ["Se", "2a", 0, 0, 0], ["S", "2b", 0, 0, 0.5]], "relaxed_in": "r²SCAN+rVV10", "starting_structure": "a calculated one from the Alexandria database"}, "values": {"plasma_frequency_eV": null, "rms_fermi_velocity_1e5_m_per_s": null, "resistivity_times_mean_free_path_1e-16_ohm_m2": null}, "ground_state": {"method": "r²SCAN+rVV10", "program": "dft", "energy_above_hull_meV_per_atom": 37, "magnetic_order": "none"}, "notes_on_the_results": {"notes": ["BoltzTraP2 interpolated the bands from 3848 irreducible k-points. The sums over the Fermi surface are at 300 K, without spin–orbit coupling. The plasma frequency is Drude's, unscreened. All electrons are taken to have one mean free path λ, which isn't calculated. Correlations that make electrons heavier are left out. The figures below failed a check, so they are only a guide, and aren't given as values.", "The plasma frequency is 0.23 eV in the ab plane and 0.20 along c, with a root mean square of 0.22. The root-mean-square velocity is 3.28 × 10⁵ m/s.", "The resistivity times λ is 3700 × 10⁻¹⁶ Ω m² in the ab plane and 5000 along c, with a harmonic mean of 4000. A product of over 999 isn't given as a value, since it is only rough, and the k-mesh's noise can make it far too low.", "With under 0.02 states per eV and atom at the Fermi level the sums are unsure, since the k-meshes may miss or misjudge such small pockets of carriers. The valence and conduction bands overlap by next to nothing, if at all, so the number of carriers depends strongly on the temperature.", "A plasma frequency under 0.2 eV may be mostly the k-mesh's noise.", "The remaining notes are on the crystal's structure and ground state.", "The ground state's bands, in r²SCAN+rVV10, touch or overlap only slightly, and that functional can close a real gap."]}, "run_times": {"this_property": ["r²SCAN+rVV10 single point with band energies (8 atoms, 200 k-points, bands at 38 k-points): 26 s on 4 vCPUs (AMD EPYC).", "r²SCAN+rVV10 single point with band energies, 11 runs (8 atoms, 200 k-points): from 14 s (bands at 89 k-points) to 96 s (bands at 1,924 k-points) on 16 vCPUs (AMD EPYC), summing to 6.5 min.", "BoltzTraP2, band interpolation and Boltzmann transport, 5 runs (8 atoms, 3 bands): from 2 s (89 irreducible k-points) to 13 s (1,352 irreducible k-points) on 4 vCPUs (AMD EPYC), summing to 26 s.", "BoltzTraP2, band interpolation and Boltzmann transport (8 atoms, 3 bands, 3,848 irreducible k-points): 66 s on 32 vCPUs (AMD EPYC).", "Together these used 2.4 vCPU-hours."]}}